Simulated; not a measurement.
{"formula": "Sc3Hf4NbN8", "space_group": "R-3m", "property": "relaxed structure and formation energy", "method": {"name": "r²SCAN", "program": "dft", "known_error": "On compounds other than oxides and halides in our tests, it missed measured formation enthalpies by 0.06 eV per atom and volumes by 1.6% on average. Its competing phases and elements may have used any of our builds. Put on one zero, their energies agreed within 0.13 meV per atom in nine of ten, but about one magnetic run in fifty ended in another state."}, "notes": ["A learned potential took the relaxation's first steps, and DFT finished it. No distortion of lower symmetry was looked for, except any that an order of spins or orbitals brings, so the crystal may be unstable against one.", "The values with spin–orbit coupling rest on a further run, with no atom moved. All the others leave it out.", "The hull is built from a list of measured and predicted phases of these elements, in the same method. Most of those were relaxed by a learned potential and then loosely by DFT, which in a few left the potential's cell as it was.", "In our tests the cohesive energies of 22 transition metals missed by 0.4 eV per atom on average, and a compound carries its elements' errors in proportion.", "The states at the Fermi level are averaged over about 0.1 eV.", "A label such as Hf1 counts that element's sites, in the structure's order.", "Our list of phases has no other structure of this formula, so none was compared."], "structure": {"cell": {"a": 6.37, "c": 15.537}, "sites": [["Sc", "9d", 0.5, 0, 0.5], ["Hf", "3a", 0, 0, 0], ["Hf", "9e", 0.5, 0, 0], ["Nb", "3b", 0, 0, 0.5], ["N", "6c", 0, 0, 0.2517], ["N", "18h", 0.165, 0.835, 0.0816]], "relaxed_in": "r²SCAN", "before_relaxation": {"source": "a calculated one from the Alexandria database", "space_group": "R-3m", "cell": {"a": 6.396, "c": 15.598}, "sites": [["Sc", "9d", 0.5, 0, 0.5], ["Hf", "3a", 0, 0, 0], ["Hf", "9e", 0.5, 0, 0], ["Nb", "3b", 0, 0, 0.5], ["N", "6c", 0, 0, 0.2519], ["N", "18h", 0.1648, 0.8352, 0.0812]]}}, "values": {"formation_energy_eV_per_atom": -1.97, "energy_above_hull_meV_per_atom": 34, "cohesive_energy_eV_per_atom": 7.11, "band_gap_eV": 0.0, "states_at_fermi_level_per_eV_per_atom": 0.25, "unenhanced_sommerfeld_coefficient_mJ_per_K2_per_mol_of_atoms": 0.59, "density_g_per_cm3": 9.62, "volume_Å3_per_atom": 11.37, "magnetic_order": "none", "formation_energy_with_spin_orbit_eV_per_atom": -1.967, "band_gap_with_spin_orbit_eV": 0.0, "states_at_fermi_level_with_spin_orbit_per_eV_per_atom": 0.26, "dimensions_of_bonding": 3, "is_polar": false, "nearest_neighbours_Å": {"Hf–N": 2.22, "Sc–N": 2.26, "Nb–N": 2.28}, "neighbours": {"Sc": "6 N at 2.26 Å, 6 Hf at 3.18 Å, 4 Sc at 3.19 Å and 2 Nb at 3.19 Å [ScN₆ octahedron]", "Hf1": "6 N at 2.22 Å, 6 Sc at 3.18 Å and 6 Hf at 3.19 Å [HfN₆ octahedron]", "Hf2": "6 N (2 at 2.23 and 4 at 2.24 Å), 4 Sc at 3.18 Å, 2 Nb at 3.18 Å and 6 Hf at 3.19 Å [HfN₆ octahedron]", "Nb": "6 N at 2.28 Å, 6 Hf at 3.18 Å and 6 Sc at 3.19 Å [NbN₆ octahedron]", "N1": "3 Hf at 2.23 Å and 3 Sc at 2.26 Å", "N2": "3 Hf (1 at 2.22 and 2 at 2.24 Å), 2 Sc at 2.26 Å and 1 Nb at 2.28 Å"}, "lowest_mixture_of_other_formulas": [{"formula": "ScHfN2", "space_group": "R-3m", "share_of_atoms": 0.5, "formation_energy_eV_per_atom": -2.111, "structure_is_from": "Alexandria"}, {"formula": "HfN", "space_group": "P6_3/mmc", "share_of_atoms": 0.25, "formation_energy_eV_per_atom": -1.918, "structure_is_from": "OQMD"}, {"formula": "ScNbN2", "space_group": "P6_3/mmc", "share_of_atoms": 0.25, "formation_energy_eV_per_atom": -1.874, "structure_is_by_analogy": true}], "energy_above_that_mixture_meV_per_atom": 34}, "notes_on_the_results": {"notes": ["Through its 6 N, Sc shares edges with 4 Sc, 6 Hf and 2 Nb, and corners with 6 Hf. Through its 6 N, Hf1 shares edges with 6 Sc and 6 Hf, and corners with 6 Nb. Through its 6 N, Hf2 shares edges with 4 Sc, 6 Hf and 2 Nb, and corners with 6 Sc. Through its 6 N, Nb shares edges with 6 Sc and 6 Hf, and corners with 6 Hf.", "The formation energy is relative to hcp Sc (ferromagnetic in r²SCAN, unlike the real metal; the moments lower that metal by about 40 meV per Sc atom), hcp Hf, bcc Nb and N₂ molecules.", "The HfN in the mixture lies 39 meV per atom below a measured form, which is in space group Fm-3m (COD 1539063).", "No lower state came from starting with parallel or opposed spins. The first, coarse run had moments, which died in the relaxation."]}, "run_times": {"relaxation_and_ground_state": ["The learned potential PET-MAD, first guess at the structure, which DFT may not use (16 atoms): 10 s on 4 vCPUs (Intel Xeon).", "r²SCAN single point, 5 runs (16 atoms): from 12 s (6×6×6 k-mesh, light settings) to 28 s (6×6×6 k-mesh, spin-polarised, light settings) on 4 vCPUs (AMD EPYC), summing to 1.7 min.", "r²SCAN single point, 4 runs: from 16 s (16 atoms, 11×11×11 k-mesh) to 39 s (32 atoms, 108 k-points, spin-polarised, light settings) on 16 vCPUs (AMD EPYC), summing to 1.8 min.", "r²SCAN relaxation, 2 runs (16 atoms, 6×6×6 k-mesh, spin-polarised, 5 steps): 18 to 20 s each on 16 vCPUs (AMD EPYC).", "r²SCAN single point with band energies (16 atoms, 6×6×6 k-mesh, bands at 162 k-points): 17 s on 16 vCPUs (AMD EPYC).", "r²SCAN single point with density of states (16 atoms, 5×5×5 k-mesh, 10×10×10 k-mesh for the density of states): 13 s on 16 vCPUs (AMD EPYC).", "r²SCAN+SOC single point with density of states (16 atoms, 5×5×5 k-mesh, 10×10×10 k-mesh for the density of states): 38 s on 16 vCPUs (AMD EPYC).", "Together these used 65 vCPU-minutes."]}}